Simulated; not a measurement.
{"formula": "La4Bi2S9", "space_group": "Pnma", "property": "point defect", "of": {"defect": "Pb on Bi's site", "site": ["Bi", "4c", 0.4344, 0.25, 0.4445]}, "method": {"name": "r²SCAN+rVV10 supercell at one k-point, searched from several starting structures in PBEsol, corrected for its size, and set against HSE06's band edges", "program": "VASP 6.6.1, with our DFT code for the band edges and the permittivity, and pydefect 0.10.1 for the correction", "known_error": "Twenty-four acceptors' levels were 0.26 eV from measured ones on average, and mostly too deep; formation energies were 0.5 eV off for Schottky and Frenkel pairs, nearly all in halides, and a like calculation of neutral oxygen vacancies was 0.8 eV off."}, "notes": ["Only the nearest neighbours are listed, so longer bonds may be left out."], "caution": "Some of these results are doubtful; see the notes after them.", "structure": {"cell": {"a": 28.467, "b": 4.025, "c": 12.907}, "sites": [["La", "4c", 0.0509, 0.25, 0.2444], ["La", "4c", 0.1866, 0.25, 0.1124], ["La", "4c", 0.3075, 0.25, 0.9319], ["La", "4c", 0.3206, 0.25, 0.2674], ["Bi", "4c", 0.0606, 0.25, 0.5742], ["Bi", "4c", 0.4344, 0.25, 0.4445], ["S", "4c", 0.1341, 0.25, 0.9013], ["S", "4c", 0.1453, 0.25, 0.322], ["S", "4c", 0.1574, 0.25, 0.598], ["S", "4c", 0.2558, 0.25, 0.7358], ["S", "4c", 0.2687, 0.25, 0.469], ["S", "4c", 0.3881, 0.25, 0.6286], ["S", "4c", 0.4396, 0.25, 0.2115], ["S", "4c", 0.4602, 0.25, 0.9049], ["S", "4c", 0.4987, 0.25, 0.6119]], "relaxed_in": "r²SCAN+rVV10", "starting_structure": "a calculated one from the Materials Project"}, "values": {"host_band_gap_eV": 1.71, "stable_charges": [1, -1], "further_charges_may_be_stable": true, "transition_levels": [{"charges": "+1/-1", "above_valence_band_eV": 0.27, "below_conduction_band_eV": 1.44}], "formation_energy_with_fermi_level_at_valence_band_top_eV": {"+1": 0.71, "-1": 1.25}, "formation_energy_with_fermi_level_in_mid_gap_eV": 0.4, "growth_for_these_energies": {"favours_the_defect": "most", "chemical_potentials_from_elements_at_0_K_eV": {"Pb": -0.93, "Bi": -0.56}, "in_equilibrium_with": ["the phases into which the crystal would decompose, in its place", "solid LaBiS₃ (structure by analogy)", "solid LaS₂ from the Materials Project", "solid PbS from the Materials Project"]}}, "ground_state": {"method": "r²SCAN+rVV10", "program": "our DFT code", "energy_above_hull_meV_per_atom": 13, "magnetic_order": "none"}, "notes_on_the_results": {"notes": ["Charges from +1 to −1 were calculated, in a supercell of 180 atoms whose images lie 12.1 Å apart. There, at one mean-value k-point, away from Γ, VASP relaxed ten defect structures with PBEsol, and then, with r²SCAN+rVV10, the best at each charge that the defect held. A relaxation stops, often at its first step in the second functional, once it is predicted to gain under 4 meV more in the first or 8 meV in the second, and that gain is counted. One that runs out of steps may have up to 50 meV left. The size correction (after Kumagai and Oba) uses a static permittivity of 23 to 30 by axis. Of two sites it is on the one that is lowest at a charge of −1, by 0.13 eV in PBEsol. Its other charges were started only there, and on another site its levels may differ.", "Aligned by the mean electrostatic potential, HSE06's valence-band top lies 0.32 eV below r²SCAN+rVV10's, and its conduction-band bottom 0.12 eV above r²SCAN+rVV10's, whose gap is 1.27 eV with the supercell's settings. These values leave out spin–orbit coupling, which narrows the ground state's gap by 0.03 eV. Unless it is said below, a deep level stays put while those edges move, so its depth changes by that edge's shift.", "The level (+1/−1) takes more than one electron at once, but there the charge 0 lies 0.07 eV higher with its hole self-trapped (and its self-interaction taken out), so near that a negative U isn't shown.", "At a charge of −1, it has 7 S at 2.80 to 3.04 Å, where Bi had 7 S at 2.72 to 3.01 Å. At a charge of +1, it has 7 S at 2.74 to 3.00 Å, where Bi had 7 S at 2.72 to 3.01 Å, and lies 0.4 Å off the site, and two S have formed a bond of 2.12 Å.", "These energies put the crystal 13 meV per atom above its competing phases of other formulas, which is within the functional's error, so it is taken as level with them, which narrows the chemical potentials' range or fixes them.", "The following capture's numbers are only for information, and aren't settled, since one of its two states is never stable. At a charge of 0 the defect can capture an electron from the conduction-band bottom, which frees 1.50 eV. The atoms then move, by 2.0 amu^½ Å in mass-weighted distance, and give 0.23 eV to phonons, so the emission peaks at 1.27 eV. Of that relaxation, 0.06 eV is the correction for the cell's size, mostly for the ions' polarisation beyond it. The motion and its forces are only those within the cell. By the forces that set off that motion, the phonons' mean energy is 30 meV, and so the Huang–Rhys factor is 7.6. That makes the band 0.20 eV wide at half its height in the cold, and 0.27 eV at 300 K. The two states' parabolas cross 1.8 eV up, which is the classical barrier to capture without light. Any error in HSE06's gap passes into these energies. This capture is at the level (0/−1), 0.20 eV above the valence-band top and 1.50 eV below the conduction-band bottom. That isn't among the levels above, since the state at a charge of 0 misses being stable by 0.07 eV where it comes nearest. In that state the hole traps itself. 19% of its orbital is on one S, with 18% on one Pb and 6% on another S, up to 4.9 Å away. The first S's bond to Pb, of 2.80 Å, shortens by 0.04 Å, and its 4 bonds to La, of 2.90 to 3.02 Å, lengthen by 0.04 Å. Farther out, two S at 5.04 Å move most, by 0.08 Å inwards.", "Spin–orbit coupling is left out, and could move a level in the 6p shell of Pb by half an eV or more, though hardly one in its 6s shell. Much of the conduction-band bottom lies on La, whose 4f levels r²SCAN+rVV10 misplaces, so the defect's levels are less sure than usual.", "With the Fermi level at the valence-band top, the formation energy is 1.05 eV at a charge of 0. By these runs that charge is never stable.", "With the Fermi level less than 0.46 eV below the conduction-band bottom its energy is below zero, so it would form until it had pushed the Fermi level back.", "The remaining notes are on the crystal's structure and ground state.", "Spin–orbit coupling narrows the gap in r²SCAN+rVV10 little, if at all. In our tests on such compounds of Pb, Bi or Po, that gap was typically 20 to 30% narrower than HSE06's, which may itself be too wide."]}, "run_times": {"this_property": ["Our DFT code, r²SCAN single point, 2 runs (60 atoms): 23 s (10 k-points) and 47 s (28 k-points) on 16 vCPUs (AMD EPYC).", "Our DFT code, r²SCAN single point with band energies, 2 runs (60 atoms, 10 k-points): 35 s (bands at 9 k-points) and 99 s (bands at 40 k-points) on 16 vCPUs (AMD EPYC).", "Our DFT code, HSE06 single point (60 atoms, 6 k-points): 12 min on 32 vCPUs (AMD EPYC).", "Our DFT code, r²SCAN single point with band energies (60 atoms, 21 k-points, bands at 4 k-points): 21 s on 16 vCPUs (AMD EPYC).", "Our DFT code, r²SCAN DFPT Γ-point phonons, permittivity and Born charges with their ground state (60 atoms, 16 k-points, further k-points of its own for the field's response): 15 min on 16 vCPUs (AMD EPYC).", "pydefect, finite-size charge corrections, 16 runs: 2 to 18 s each on 4 vCPUs, summing to 99 s.", "Its runs, timed or not, include those on the perfect crystal, and any on an element, but not those behind its hull of competing phases."]}}